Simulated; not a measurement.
{"formula": "BaVSe2S", "space_group": "Amm2", "property": "band gap", "method": {"name": "HSE06, without phonons or spin–orbit coupling", "program": "dft", "known_error": "In our tests HSE06 and r²SCAN disagreed on which magnets are half-metals, as on Co₂MnSi and Co₂FeSi, and we have no test of one spin's gap against measurement."}, "notes": ["HSE06 exaggerates a metal's splitting of the spins, and can make a half-metal of one that really has no such gap, or no moments.", "The calculation keeps the crystal's symmetry, so it could miss a gap that needs orbitals or charges to order, or atoms to pair.", "The remaining notes are on the crystal's structure and ground state.", "Without a U, r²SCAN can turn an insulating sulfide or selenide with moments into a metal, as r²SCAN did GaV₄S₈ in our tests, though most such metals had no gap in HSE06 either.", "r²SCAN can give a metal moments that are too large, or that the real one lacks, and can choose the wrong order."], "values": {"band_gap_eV": 0.0}, "structure": {"cell": {"a": 5.948, "b": 6.874, "c": 11.991}, "sites": [["Ba", "2a", 0, 0, 0], ["Ba", "2b", 0.5, 0, 0.3332], ["V", "4c", 0.2549, 0, 0.6618], ["Se", "2a", 0, 0, 0.4971], ["Se", "2b", 0.5, 0, 0.8396], ["Se", "4d", 0, 0.2478, 0.2485], ["S", "4e", 0.5, 0.2385, 0.5915]], "relaxed_in": "r²SCAN", "starting_structure": "a calculated one from the Alexandria database"}, "ground_state": {"method": "r²SCAN", "program": "dft", "energy_above_hull_meV_per_atom": 45, "band_gap_eV": 0.0, "magnetic_order": "ferromagnetic"}, "notes_on_the_results": {"notes": ["It is a half-metal in HSE06: the minority spin has a gap of 0.97 eV, with the Fermi level about 0.1 eV above the gap's lower edge.", "In r²SCAN it isn't a half-metal."]}, "run_times": {"this_property": ["HSE06 single point with band energies, 2 runs (10 atoms, 64 k-points, bands at 8 k-points, spin-polarised): 8.4 to 9.9 min each on 16 vCPUs (AMD EPYC).", "PBEsol+U single point, 6 runs (10 atoms, 3×3×3 k-mesh, spin-polarised): 17 to 27 s each on 4 vCPUs (AMD EPYC), summing to 2.2 min.", "PBEsol+U search for the lowest filling of the orbitals (10 atoms, 3×3×3 k-mesh, spin-polarised, light settings): 86 s on 4 vCPUs (AMD EPYC).", "Together these used 5.1 vCPU-hours."]}}